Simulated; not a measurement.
{"formula": "Ti2VAuC", "space_group": "P4/mmm", "property": "Mössbauer parameters", "of": {"nucleus": "197Au"}, "method": {"name": "r²SCAN", "program": "dft", "known_error": "Those of linear gold(I) were 11 to 38% too small, and those of square-planar gold(III) up to 1.9 mm/s off, most of all where the measured one is near zero. These runs use the DFT code's usual PAW data, as the ground state did."}, "notes": ["The hyperfine field rests on the calculated magnetic order, leaves out its orbital and dipolar parts, which can be as large, and isn't given as a value. It has hardly been tested at this nucleus, and may be several times off.", "Spin–orbit coupling is left out, which can move the gradients at and beside Au. In our tests it moved some heavy elements' by next to nothing, and Bi's in Bi₂Se₃ by over half.", "The gradients are those of the magnetic state, whose order, uneven filling of the orbitals or slight distortion can give a site a gradient or an asymmetry that the structure's symmetry forbids.", "The line was fitted to shifts from −1.47 to +2.45 mm/s, so one outside that range may be further off.", "The remaining notes are on the crystal's structure and ground state.", "r²SCAN can give a metal moments that are too large, or that the real one lacks, and can choose the wrong order."], "structure": {"cell": {"a": 4.186, "c": 3.986}, "sites": [["Ti", "2e", 0, 0.5, 0.5], ["V", "1a", 0, 0, 0], ["Au", "1c", 0.5, 0.5, 0], ["C", "1b", 0, 0, 0.5]], "relaxed_in": "r²SCAN", "starting_structure": "a calculated one from the Alexandria database"}, "values": {"sites": {"Au": {"isomer_shift_mm_per_s": null, "quadrupole_splitting_mm_per_s": 0.12, "Vzz_1e21_V_per_m2": 1.17, "asymmetry": 0.11, "Vzz_axis": "along c", "contact_hyperfine_field_T": null}}}, "ground_state": {"method": "r²SCAN", "program": "dft", "energy_above_hull_meV_per_atom": 0, "magnetic_order": "antiferromagnetic"}, "notes_on_the_results": {"notes": ["The parameters are for atoms at rest. Velocities are for the γ ray of 77.3 keV. The splitting has the sign of eQVzz, for the ground level's tabulated quadrupole moment Q of +547 mb (Stone, IAEA, INDC(NDS)-0833, 2021).", "At Au the isomer shift comes out as +4.62 mm/s.", "At Au, a coarser mesh of k-points changes the quadrupole splitting by 0.01 mm/s.", "At Au the calculation gives a contact hyperfine field of zero.", "By Löwdin's projections in the DFT code, Au's d orbitals hold 9.51 electrons, and dxy + dx²−y² − (dxz + dyz)/2 − dz² is +0.02, with z along the axis of Vzz. These counts move charge from anions to cations, so they compare only between sites with like neighbours, and to about 0.03 electron. A positive imbalance makes Vzz more positive, but uneven p orbitals, which aren't counted, often outweigh it.", "The isomer shift is against a source in Pt, from the density at the nucleus by a straight line that is fitted to the measured shifts of 12 sites. It misses those by nearly a fifth of their range, so the shift isn't given as a value."]}, "run_times": {"this_property": ["r²SCAN single point with electric field gradients (10 atoms, 2,744 k-points, spin-polarised): 3.0 min on 16 vCPUs (Intel Xeon).", "r²SCAN single point with electric field gradients on a coarser k-mesh as a check (10 atoms, 1,280 k-points, spin-polarised): 80 s on 16 vCPUs (Intel Xeon).", "r²SCAN single point (10 atoms, 700 k-points, spin-polarised): 81 s on 16 vCPUs (Intel Xeon).", "Together these used 91 vCPU-minutes."]}}